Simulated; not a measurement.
{"formula": "Sb2O5", "space_group": "Cmmm", "property": "orbital make-up of the electronic states", "method": {"name": "r²SCAN, with Löwdin's projections of the states", "program": "our DFT code", "known_error": "In our tests on 61 crystals, our DFT code and VASP agreed within 0.05 eV on a centre and 1 point on a share nine times in ten, but another choice of orbitals often changes a share by 10 to 60% of itself, and typically moves a centre by 0.1 eV, or by 0.3 for an early metal's d and 0.7 for a metal's p."}, "notes": ["Our DFT code projects the states on free atoms' orbitals, made orthogonal by Löwdin's method, and our own script averages over energy, so counts and shares are approximate.", "A shell's centre is the mean energy of the middle 80% of its filled states, over all its element's atoms, and its marks are the means around their 10% and 90% points. Its count includes its share of the bonds, so a formally empty shell has one too.", "What a shell has below the lowest energy that is counted, as in the 2s bands of N, O and F, is left out, so its count can be short.", "Energies are from the valence-band top, and states are counted down to −12 eV, or −17 for Sb 5s. A shell may have gaps between its marks, so its centre is a mean and needn't be a level. Weight in a distant band can pull a mark far out, and the centre too.", "The shares of the highest filled and the lowest empty state are means over any states that are degenerate with them. Those within 0.3 eV can differ, since a flatter band nearby can outweigh that state.", "The rest of the states lies in shells that aren't named, such as most elements' outer s, or in no orbital, as between the atoms.", "These states are calculated without spin–orbit coupling, which would split Sb 5p."], "caution": "The crystal's structure or ground state is in some doubt; see the notes after the results.", "values": {"filled_shells": {"Sb 5s": {"electrons_per_atom": 0.6, "centre_eV": -9.2, "lower_mark_eV": -11.0, "upper_mark_eV": -5.9}, "Sb 5p": {"electrons_per_atom": 1.1, "centre_eV": -5.53, "lower_mark_eV": -8.1, "upper_mark_eV": -2.7}, "O 2p": {"electrons_per_atom": 5.1, "centre_eV": -2.83, "lower_mark_eV": -7.3, "upper_mark_eV": -0.7}}, "shares_within_0.3_eV_of_the_valence_band_top_percent": {"O 2p": 98, "Sb 5p": 1, "the rest": 1}, "shares_within_0.3_eV_of_the_conduction_band_bottom_percent": {"Sb 5s": 59, "O 2p": 10, "the rest": 30}, "shares_of_the_highest_filled_state_percent": {"O 2p": 99}, "shares_of_the_lowest_empty_state_percent": {"Sb 5s": 63, "O 2p": 4, "the rest": 33}}, "structure": {"cell": {"a": 3.906, "b": 12.808, "c": 3.787}, "sites": [["Sb", "4i", 0, 0.1479, 0], ["O", "2a", 0, 0, 0], ["O", "4i", 0, 0.3124, 0], ["O", "4j", 0, 0.1523, 0.5]], "relaxed_in": "r²SCAN", "starting_structure": "a calculated one from the Materials Project"}, "ground_state": {"method": "r²SCAN", "program": "our DFT code", "energy_above_hull_meV_per_atom": 90, "magnetic_order": "none"}, "notes_on_the_results": {"notes": ["The remaining notes are on the crystal's structure and ground state.", "The crystal's relaxation began in space group Pmmn with 14 atoms in the primitive cell, and ended within 0.03 Å of the higher symmetry of space group Cmmm.", "The crystal lies 90 meV per atom above another structure of this formula, a measured one (COD 9011205) in space group C2/c.", "In r²SCAN, a gap as narrow as this crystal's is often half the real one, or less."]}, "run_times": {"this_property": ["Our DFT code, r²SCAN single point with density of states (7 atoms, 8×8×8 k-mesh, 15×15×15 k-mesh for the density of states): 15 s on 16 vCPUs (AMD EPYC)."]}}